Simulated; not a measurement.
{"formula": "YAlO3", "space_group": "Pnma", "property": "the electronic and static permittivities, Born charges and optical vibrations at Γ", "method": {"name": "the dielectric response, starting from the crystal as relaxed in RPBE", "program": "our DFT code", "run_in": "RPBE", "as_run": ["Our DFT code calculated the response to a field and the vibrations at Γ by perturbation theory in RPBE, for the relaxed crystal."], "by_quantity": ["birefringence: RPBE, of the electrons alone, at long wavelengths; in size", "refractive index: RPBE, of the electrons alone, at long wavelengths"], "in_general": "Perturbation theory gives the electronic permittivity and, except in most magnets, the Born charges. Where it can't take the ground state's functional, another stands in. Harmonic vibrations give the ions' part. Against measurements, r²SCAN's electronic permittivity was typically 5% off (HSE06's 2%), at worst 31% high or 66% low, and the top frequency 3%. Across 120 crystals, r²SCAN's static permittivity was typically 4% off below 20, and 21% above. Our DFT code gives the electrons' response and force constants. A repeat uses VASP. Our own scripts take slopes where runs give only forces or Berry phases, impose symmetry and sum rules, find the modes, and apply Gonze and Lee's formulas."}, "notes": ["Our DFT code calculated the response to a field and the vibrations at Γ by perturbation theory in RPBE, for the relaxed crystal."], "values": {"electronic_permittivity": 4.11, "static_permittivity": 19.6, "refractive_index": 2.027, "birefringence": 0.035, "lowest_optical_vibration_at_Γ_in_cm⁻¹": 118, "highest_vibration_at_Γ_without_the_longitudinal_shift_in_cm⁻¹": 676, "highest_vibration_at_Γ_with_the_longitudinal_shift_in_cm⁻¹": 702}, "structure": {"cell": {"a": 5.431, "b": 7.505, "c": 5.252}, "sites": [["Y", "4c", 0.0562, 0.25, 0.4862], ["Al", "4a", 0, 0, 0], ["O", "4c", 0.4744, 0.25, 0.5896], ["O", "8d", 0.2045, 0.5472, 0.7046]], "relaxed_in": "RPBE", "starting_structure": "a calculated one from the Materials Project"}, "notes_on_the_results": {"notes": ["Electronic permittivity ε∞, with the ions held: 4.11 along a, 4.03 along b and 4.17 along c, with a mean of 4.11. Well below the gap and above the vibrations, the mean gives a refractive index of 2.027, and the birefringence is 0.035.", "Born charges in e, as means over directions: Y +3.88, Al +3.00, O1 −2.30 (principal values −2.58, −2.38 and −1.94), O2 −2.29 (principal values −2.48, −2.29 and −2.09).", "Static permittivity, with the ions free and the cell held: 18.5 along a, 19.7 along b and 20.7 along c, with a mean of 19.6. Of the 15.5 that the ions add to the mean, 3.40 comes from the vibration at 211 cm⁻¹ (kinetic energy 47% O, 41% Y and 12% Al), 3.40 from that at 198 cm⁻¹ (56% O and 35% Y) and 2.57 from that at 234 cm⁻¹ (45% Y, 40% O and 15% Al). The lowest vibration that adds 0.1 or more is at 148 cm⁻¹ (83% Y and 13% Al), and adds 0.17. The polar vibrations' mean frequency, weighted by what each adds and taken over inverse squares, is 242 cm⁻¹.", "Optical vibrations at Γ, without the longitudinal shift, run from 118 to 676 cm⁻¹, and number 57. The lowest one's kinetic energy is 88% Y, and the highest one's 100% O. With the field that a long polar wave brings, the highest frequency in any direction is 702 cm⁻¹, and that vibration's kinetic energy is 63% O and 32% Al."]}, "run_times": {"this_calculation": ["Our DFT code, RPBE DFPT Γ-point phonons, permittivity and Born charges with their ground state (20 atoms, 54 k-points, 54-point k-mesh for the density and further k-points of its own for the field's response): 14 s on 16 vCPUs (AMD EPYC)."]}}